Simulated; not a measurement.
{"material": "amorphous SiO₂/largely crystalline HfO₂ with an oxide layer of 75% Nb and 25% Be", "family": "dipole layers between amorphous silica and largely crystalline hafnia", "design": {"dopant": "Nb", "codopant": "Be", "share": 25}, "added_cations_1e14_per_cm2": {"Be": 1.81, "Nb": 5.44}, "method": "Learned potentials made this structure. NEP89 quenched the two films, and PET-MAD relaxed them, and then, with every mass set to 25 u, melted the middle of the stack at 5000 K, held it at 3200 K for 4.5 ps, cooled it to 1400 K in 9 ps and then to 100 K, and relaxed it. r²SCAN at 500 eV (PAW, Γ point, dipole correction) then relaxed it for up to 12 steps, towards 0.12 eV/Å. Atoms tagged 0 stayed where the potentials put them, and those tagged 2 moved as one body. The undoped stacks' and crystalline oxides' values were calculated beforehand in the DFT code, with the same PAW files. A threshold shift is the vacuum step of a blank, which is the same stack with a layer of HfO₂, less this stack's.", "check_against_measurements": "This method missed its check: for six elements, differences between mean shifts were 0.32 V off, where 0.25 was allowed and predicting no change gives 0.44. That supports a large change's direction, and not its size. The other quantities are unchecked. No measured shift was compared for Be. No measured shift was compared for Nb.", "limits": "There is no silicon channel, gate metal or fixed charge, and the layer was put at the interface by hand. The potentials have no explicit long-range electrostatics. PET-MAD's energies favour large dipoles more than r²SCAN's do, so it probably exaggerates differences between layers. The slab's free faces can set its gap. The melt's height is fixed by an assumed volume for each oxide, which the added thickness mostly repeats.", "note": "This is one small glass. Its step scatters from glass to glass by 0.6 to 1.2 V, depending on the layer, so only the mean of many is a prediction. A state's shares are as the DFT code divides it among the atoms, and another division would give other shares.", "zero_of_the_shifts": "The blank only adds HfO₂ to HfO₂, which should shift nothing, yet its vacuum step lies 0.26 ± 0.05 V from that of the stack with no layer, for an unknown cause. So the zero of these shifts is unsure by about that much, and those from the blank were mostly more negative than the measured ones. This layer's mean shift is negative from the blank and positive from the stack with no layer, so the calculation doesn't show which way it moves a threshold.", "threshold_shift_of_all_cells_V": {"mean": -0.161, "standard_error": 0.064, "cells": 128, "mean_from_the_stack_with_no_layer": 0.104}, "r2SCAN": {"vacuum_step_hafnia_less_silica_eV": -1.607, "slab_gap_eV": 3.388, "highest_filled_state_shares": {"O": 0.94, "Si": 0.01, "Hf": 0.04, "Nb": 0.01, "Be": 0.01}, "lowest_empty_state_shares": {"O": 0.32, "Si": 0.0, "Hf": 0.04, "Nb": 0.64, "Be": 0.0}, "threshold_shift_V": 0.224, "largest_force_left_eV_per_angstrom": 0.353, "dopants": {"Be": {"effective_coordination_number": 3.35, "oxygen_bond_angstrom": 1.574, "share_of_its_oxygens_on_Si": 0.57, "share_of_its_oxygens_on_Hf": 0.43}, "Nb": {"effective_coordination_number": 4.44, "oxygen_bond_angstrom": 1.922, "share_of_its_oxygens_on_Si": 0.32, "share_of_its_oxygens_on_Hf": 0.48}}, "Si_O_Si_bridges": 42, "oxygens_on_one_Si": 12, "O_O_bonds": 0}, "structure_from_the_learned_potentials": {"cell_angstrom": [10.5, 10.5, 29.0], "elements": "O O O O O O O O Si O Si O O O Si O Si O O Si O Si O O Si Si Si O O O Si O O O Si O Si O O O Si O O O O O O O O Si Si Si Si O Si O O O O Si O O Si O Si O Si O O O Si Si Hf O O Hf Hf O O O O Hf O O O O O Hf O Hf O O O O Hf O O Hf O Hf O Hf O O O O O O Hf O O O O Hf Hf Hf O Hf O O Hf O O O Hf O Hf O O O Hf Hf O O Hf O Hf O O O Hf O Hf O O O Nb O O O Nb Nb O Nb Nb O O Nb O O O O O Be O Be O O O", "tags": "0010101011011011001010000001111001010101011010001010001011110011101010112121222212122121111211212112121222112222121121221121221221221121111212111111111111111111111111111", "positions_angstrom": [[5.346, 7.885, 5.41], [6.791, 5.822, 5.811], [7.022, 9.375, 9.674], [0.037, 2.566, 6.626], [7.226, 6.859, 11.828], [3.437, 4.273, 8.045], [4.971, 5.496, 11.347], [1.665, 0.792, 5.658], [4.289, 9.094, 11.352], [7.673, 1.283, 10.518], [1.586, 2.216, 6.42], [7.275, 4.872, 9.892], [0.777, 8.962, 11.134], [2.336, 8.826, 7.156], [7.941, 0.156, 9.353], [1.694, 3.606, 9.646], [7.77, 0.373, 6.258], [4.191, 5.452, 5.786], [10.198, 6.693, 11.37], [1.474, 7.513, 7.633], [2.18, 2.097, 12.092], [8.383, 5.905, 6.08], [7.542, 0.557, 7.854], [5.347, 9.317, 7.606], [9.937, 8.491, 5.87], [5.214, 8.133, 8.721], [2.143, 9.734, 5.795], [9.929, 2.442, 10.344], [4.01, 9.958, 17.793], [4.102, 8.467, 9.834], [9.852, 9.74, 11.128], [5.153, 6.782, 7.806], [8.458, 3.424, 7.945], [3.522, 10.481, 11.172], [2.932, 2.97, 8.86], [5.838, 9.136, 11.818], [5.375, 6.476, 6.208], [3.109, 10.333, 14.418], [8.534, 5.994, 7.705], [2.223, 6.48, 11.377], [9.028, 3.075, 6.447], [6.879, 4.738, 13.609], [9.931, 4.868, 9.578], [8.937, 9.77, 5.959], [0.544, 4.213, 11.913], [9.098, 7.178, 5.333], [3.725, 9.862, 5.354], [1.899, 6.135, 6.853], [9.498, 10.192, 9.577], [8.52, 4.809, 8.815], [7.122, 8.409, 11.094], [2.922, 4.879, 6.614], [5.168, 9.394, 5.978], [10.449, 7.977, 7.324], [8.315, 3.973, 13.731], [0.84, 8.941, 5.091], [6.276, 7.299, 9.791], [9.8, 0.583, 12.063], [8.416, 3.479, 15.222], [8.921, 1.81, 11.435], [6.382, 10.398, 5.545], [2.355, 1.893, 7.806], [0.992, 7.372, 10.758], [3.873, 2.325, 10.073], [3.99, 1.196, 14.408], [8.192, 1.866, 5.75], [3.605, 1.54, 11.524], [2.261, 3.598, 5.822], [1.449, 7.273, 9.207], [8.988, 4.465, 5.595], [0.312, 3.764, 10.367], [6.43, 5.951, 10.756], [3.938, 2.409, 23.484], [6.457, 9.121, 18.099], [2.649, 4.162, 23.854], [10.128, 6.358, 15.178], [1.273, 4.161, 22.384], [0.15, 9.411, 22.088], [7.93, 5.904, 21.893], [7.925, 9.406, 21.893], [9.804, 2.56, 17.312], [3.935, 9.409, 23.485], [7.083, 5.626, 18.095], [5.404, 5.91, 22.086], [5.089, 7.659, 23.905], [6.687, 4.088, 20.173], [2.677, 9.409, 21.901], [2.94, 6.031, 19.733], [0.716, 0.066, 16.246], [0.25, 4.243, 18.398], [5.003, 1.098, 15.724], [7.895, 7.658, 23.846], [1.647, 6.002, 18.204], [4.815, 6.391, 14.128], [1.272, 7.662, 22.386], [8.981, 8.545, 18.594], [2.644, 0.659, 23.856], [2.856, 9.766, 19.733], [1.5, 7.617, 20.296], [3.94, 5.909, 23.482], [9.085, 0.644, 19.212], [6.524, 4.161, 22.379], [4.08, 0.966, 19.633], [10.335, 7.662, 23.909], [5.091, 4.16, 23.907], [2.647, 7.662, 23.857], [8.09, 6.672, 15.396], [1.509, 4.274, 20.209], [9.183, 9.409, 23.477], [2.68, 5.913, 21.901], [0.153, 2.412, 22.088], [5.399, 9.411, 22.089], [4.055, 4.262, 19.802], [9.185, 2.41, 23.478], [5.521, 4.356, 18.292], [0.276, 0.906, 17.999], [5.086, 0.66, 23.909], [2.842, 2.586, 19.799], [7.893, 0.662, 23.842], [10.334, 0.66, 23.906], [1.844, 9.183, 15.416], [9.8, 6.068, 19.115], [7.896, 4.163, 23.855], [7.017, 7.557, 20.296], [6.516, 0.661, 22.377], [7.927, 2.418, 21.894], [7.638, 9.424, 19.758], [0.156, 5.912, 22.093], [10.338, 4.159, 23.908], [1.522, 0.792, 20.251], [1.27, 0.661, 22.384], [9.185, 5.908, 23.48], [10.48, 4.838, 16.401], [5.994, 7.477, 16.321], [6.519, 7.661, 22.376], [8.092, 9.588, 15.888], [0.404, 7.639, 18.541], [6.512, 2.263, 18.166], [0.351, 2.958, 14.596], [2.678, 2.407, 21.902], [8.002, 5.711, 19.805], [5.401, 2.411, 22.088], [7.91, 2.245, 19.706], [9.196, 3.784, 19.643], [1.499, 2.516, 18.322], [6.714, 0.647, 20.311], [4.961, 1.185, 17.655], [3.038, 2.491, 14.684], [8.448, 2.894, 12.528], [1.333, 9.477, 18.442], [6.251, 5.76, 15.099], [4.633, 8.003, 17.6], [9.427, 5.229, 13.527], [7.942, 8.186, 16.816], [1.744, 3.279, 13.544], [3.161, 8.033, 16.465], [3.928, 8.001, 19.51], [3.654, 6.237, 12.551], [4.582, 1.546, 12.88], [5.57, 4.512, 16.202], [3.647, 8.142, 12.501], [2.569, 5.008, 13.57], [8.57, 8.903, 11.642], [9.794, 3.299, 15.896], [10.036, 7.698, 16.655], [10.177, 5.48, 12.203], [4.009, 2.719, 17.761], [0.976, 7.665, 14.469], [4.409, 6.111, 18.135]]}, "structure_after_r2SCAN": {"cell_angstrom": [10.5, 10.5, 29.0], "elements": "O O O O O O O O Si O Si O O O Si O Si O O Si O Si O O Si Si Si O O O Si O O O Si O Si O O O Si O O O O O O O O Si Si Si Si O Si O O O O Si O O Si O Si O Si O O O Si Si Hf O O Hf Hf O O O O Hf O O O O O Hf O Hf O O O O Hf O O Hf O Hf O Hf O O O O O O Hf O O O O Hf Hf Hf O Hf O O Hf O O O Hf O Hf O O O Hf Hf O O Hf O Hf O O O Hf O Hf O O O Nb O O O Nb Nb O Nb Nb O O Nb O O O O O Be O Be O O O", "tags": "0010101011011011001010000001111001010101011010001010001011110011101010112121222212122121111211212112121222112222121121221121221221221121111212111111111111111111111111111", "positions_angstrom": [[5.346, 7.885, 5.41], [6.791, 5.822, 5.811], [7.262, 9.295, 9.591], [0.037, 2.566, 6.626], [7.368, 6.955, 11.741], [3.437, 4.273, 8.045], [5.002, 5.614, 11.415], [1.665, 0.792, 5.658], [4.395, 9.218, 11.338], [7.684, 1.271, 10.512], [1.586, 2.216, 6.42], [7.287, 4.916, 9.907], [0.886, 9.106, 11.117], [2.336, 8.826, 7.156], [8.04, 0.18, 9.33], [1.665, 3.603, 9.583], [7.77, 0.373, 6.258], [4.191, 5.452, 5.786], [10.27, 6.847, 11.276], [1.474, 7.513, 7.633], [2.19, 2.228, 12.115], [8.383, 5.905, 6.08], [7.542, 0.557, 7.854], [5.347, 9.317, 7.606], [9.937, 8.491, 5.87], [5.214, 8.133, 8.721], [2.143, 9.734, 5.795], [9.896, 2.499, 10.314], [4.078, 10.196, 17.478], [4.134, 8.594, 9.831], [9.95, 9.859, 11.136], [5.153, 6.782, 7.806], [8.458, 3.424, 7.945], [3.588, 10.593, 11.236], [2.932, 2.97, 8.86], [5.965, 9.281, 11.724], [5.375, 6.476, 6.208], [3.071, 10.58, 14.419], [8.534, 5.994, 7.705], [2.321, 6.647, 11.385], [9.028, 3.075, 6.447], [6.873, 4.994, 13.369], [9.923, 4.918, 9.584], [8.937, 9.77, 5.959], [0.595, 4.309, 11.833], [9.098, 7.178, 5.333], [3.725, 9.862, 5.354], [1.899, 6.135, 6.853], [9.621, 10.318, 9.577], [8.52, 4.809, 8.815], [7.252, 8.492, 11.071], [2.922, 4.879, 6.614], [5.168, 9.394, 5.978], [10.449, 7.977, 7.324], [8.28, 4.193, 13.544], [0.84, 8.941, 5.091], [6.226, 7.33, 9.796], [9.844, 0.701, 12.079], [8.276, 3.889, 15.106], [8.91, 1.871, 11.424], [6.382, 10.398, 5.545], [2.355, 1.893, 7.806], [1.1, 7.516, 10.748], [3.88, 2.398, 10.081], [3.99, 1.407, 14.388], [8.192, 1.866, 5.75], [3.61, 1.661, 11.548], [2.261, 3.598, 5.822], [1.517, 7.329, 9.202], [8.988, 4.465, 5.595], [0.313, 3.79, 10.328], [6.454, 6.023, 10.769], [3.914, 2.818, 22.931], [6.55, 9.741, 17.524], [2.625, 4.572, 23.301], [10.227, 6.683, 14.755], [1.249, 4.57, 21.832], [0.126, 9.821, 21.535], [7.906, 6.314, 21.341], [7.901, 9.815, 21.34], [9.596, 2.964, 17.224], [3.911, 9.818, 22.932], [7.106, 5.808, 17.42], [5.38, 6.319, 21.534], [5.065, 8.068, 23.353], [6.659, 4.489, 19.653], [2.653, 9.819, 21.349], [2.993, 6.386, 19.227], [0.505, 0.553, 15.813], [0.221, 4.663, 18.058], [5.09, 1.296, 15.616], [7.871, 8.067, 23.293], [1.636, 6.386, 17.769], [4.95, 6.501, 14.124], [1.248, 8.071, 21.833], [9.033, 9.022, 18.033], [2.62, 1.069, 23.303], [2.834, 10.019, 19.215], [1.486, 8.149, 19.76], [3.916, 6.318, 22.929], [9.148, 0.972, 18.886], [6.5, 4.57, 21.826], [4.044, 1.218, 19.312], [10.311, 8.071, 23.357], [5.067, 4.569, 23.354], [2.623, 8.072, 23.305], [8.237, 7.051, 15.055], [1.504, 4.629, 19.714], [9.159, 9.818, 22.924], [2.656, 6.322, 21.348], [0.129, 2.821, 21.535], [5.375, 9.821, 21.536], [4.007, 4.597, 19.354], [9.161, 2.82, 22.925], [5.482, 4.562, 17.856], [0.302, 1.296, 17.598], [5.062, 1.07, 23.356], [2.836, 2.912, 19.248], [7.869, 1.071, 23.289], [10.31, 1.07, 23.353], [1.65, 9.479, 15.29], [9.693, 6.521, 18.533], [7.872, 4.572, 23.302], [6.995, 7.975, 19.683], [6.492, 1.07, 21.824], [7.903, 2.828, 21.341], [7.684, 9.879, 19.219], [0.132, 6.322, 21.54], [10.314, 4.568, 23.355], [1.457, 1.112, 19.614], [1.246, 1.07, 21.831], [9.161, 6.318, 22.927], [10.431, 5.192, 16.067], [6.127, 7.823, 15.962], [6.495, 8.07, 21.823], [8.151, 9.999, 15.201], [0.39, 8.02, 18.049], [6.66, 2.659, 17.667], [0.261, 3.188, 14.533], [2.654, 2.816, 21.35], [7.9, 6.12, 19.218], [5.377, 2.821, 21.536], [8.083, 2.682, 19.112], [9.195, 4.33, 19.381], [1.512, 2.945, 17.746], [6.679, 1.095, 19.69], [5.181, 1.35, 17.532], [3.015, 2.679, 14.679], [8.417, 2.993, 12.47], [1.467, 9.781, 17.697], [6.427, 5.871, 15.051], [4.681, 8.314, 17.142], [9.43, 5.384, 13.3], [8.021, 8.688, 16.245], [1.72, 3.458, 13.54], [3.21, 8.261, 16.107], [3.955, 8.283, 19.101], [3.705, 6.392, 12.624], [4.605, 1.751, 12.876], [5.484, 4.531, 15.832], [3.812, 8.28, 12.527], [2.492, 5.208, 13.616], [8.68, 9.021, 11.671], [9.68, 3.675, 15.713], [10.243, 8.201, 16.121], [10.2, 5.57, 11.991], [4.137, 2.892, 17.503], [1.111, 7.971, 14.082], [4.486, 6.411, 17.708]]}, "run_times": ["melt and quench of 2 cells with the learned potential PET-MAD, 64 runs (169 atoms): 3,645 to 6,798 s each on 4 vCPUs (AMD EPYC).", "r²SCAN relaxation, 128 runs (169 atoms): 113 to 1,267 s each on 16 vCPUs (AMD EPYC, Intel Xeon).", "HSE06 single point, 4 runs (169 atoms): 490 to 841 s each on 16 vCPUs (AMD EPYC, Intel Xeon)."]}